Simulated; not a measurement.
{"material": "amorphous SiO₂/largely crystalline HfO₂ with an oxide layer of 75% Nb and 25% Mg", "family": "dipole layers between amorphous silica and largely crystalline hafnia", "design": {"dopant": "Mg", "codopant": "Nb", "share": 75}, "added_cations_1e14_per_cm2": {"Mg": 1.81, "Nb": 5.44}, "method": "Learned potentials made this structure. NEP89 quenched the two films, and PET-MAD relaxed them, and then, with every mass set to 25 u, melted the middle of the stack at 5000 K, held it at 3200 K for 4.5 ps, cooled it to 1400 K in 9 ps and then to 100 K, and relaxed it. r²SCAN at 500 eV (PAW, Γ point, dipole correction) then relaxed it for up to 12 steps, towards 0.12 eV/Å. Atoms tagged 0 stayed where the potentials put them, and those tagged 2 moved as one body. The undoped stacks' and crystalline oxides' values were calculated beforehand in the DFT code, with the same PAW files. A threshold shift is the vacuum step of a blank, which is the same stack with a layer of HfO₂, less this stack's.", "check_against_measurements": "This method missed its check: for six elements, differences between mean shifts were 0.32 V off, where 0.25 was allowed and predicting no change gives 0.44. That supports a large change's direction, and not its size. The other quantities are unchecked. No measured shift was compared for Nb.", "limits": "There is no silicon channel, gate metal or fixed charge, and the layer was put at the interface by hand. The potentials have no explicit long-range electrostatics. PET-MAD's energies favour large dipoles more than r²SCAN's do, so it probably exaggerates differences between layers. The slab's free faces can set its gap. The melt's height is fixed by an assumed volume for each oxide, which the added thickness mostly repeats.", "note": "This is one small glass. Its step scatters from glass to glass by 0.6 to 1.2 V, depending on the layer, so only the mean of many is a prediction. A state's shares are as the DFT code divides it among the atoms, and another division would give other shares.", "zero_of_the_shifts": "The blank only adds HfO₂ to HfO₂, which should shift nothing, yet its vacuum step lies 0.26 ± 0.05 V from that of the stack with no layer, for an unknown cause. So the zero of these shifts is unsure by about that much, and those from the blank were mostly more negative than the measured ones. This layer's mean shift is negative from the blank and positive from the stack with no layer, so the calculation doesn't show which way it moves a threshold.", "threshold_shift_of_all_cells_V": {"mean": -0.23, "standard_error": 0.07, "cells": 128, "mean_from_the_stack_with_no_layer": 0.035}, "r2SCAN": {"vacuum_step_hafnia_less_silica_eV": -2.201, "slab_gap_eV": 3.011, "highest_filled_state_shares": {"O": 0.94, "Si": 0.04, "Hf": 0.0, "Nb": 0.01, "Mg": 0.01}, "lowest_empty_state_shares": {"O": 0.34, "Si": 0.0, "Hf": 0.13, "Nb": 0.52, "Mg": 0.0}, "threshold_shift_V": 0.583, "largest_force_left_eV_per_angstrom": 0.417, "dopants": {"Mg": {"effective_coordination_number": 4.03, "oxygen_bond_angstrom": 1.996, "share_of_its_oxygens_on_Si": 0.78, "share_of_its_oxygens_on_Hf": 0.44}, "Nb": {"effective_coordination_number": 4.86, "oxygen_bond_angstrom": 1.931, "share_of_its_oxygens_on_Si": 0.22, "share_of_its_oxygens_on_Hf": 0.7}}, "Si_O_Si_bridges": 40, "oxygens_on_one_Si": 16, "O_O_bonds": 0}, "structure_from_the_learned_potentials": {"cell_angstrom": [10.5, 10.5, 30.0], "elements": "O O O O O O Si Si O Si Si O Si Si O O O Si O O O O O Si O Si O O O O O O Si O O Si Si Si O Si O O O O Si O O O Si O O Si Si Si O Si O O O Si O Si O O O Si O O O Si O O O Hf O Hf O O Hf O O O O O Hf Hf O O O O O O Hf O Hf O O O O Hf O O O O O O Hf Hf Hf Hf O O Hf O O O Hf Hf O O O Hf O O O Hf Hf Hf O Hf O O O Hf Hf O O Hf O O O O O Hf O O O O O O O Nb Nb Nb Nb Nb O O O O O O O O O Mg O Mg Nb", "tags": "0100101101011100000011111000011001011101100101010000111000100011111111112112211222121222121121121111222111121211222221222121222221211211121121111111111111111111111111111", "positions_angstrom": [[6.141, 8.973, 7.702], [10.014, 3.352, 12.379], [9.391, 1.949, 9.462], [10.166, 5.298, 6.656], [1.05, 7.639, 10.217], [6.963, 2.756, 8.815], [8.331, 3.214, 9.563], [7.992, 10.269, 17.159], [1.742, 6.793, 5.884], [4.528, 9.878, 11.029], [8.683, 5.002, 7.262], [7.477, 2.125, 12.883], [8.802, 4.83, 15.011], [6.27, 1.042, 12.858], [5.403, 3.307, 6.857], [3.148, 7.397, 8.061], [1.824, 9.548, 8.385], [3.17, 6.574, 6.656], [3.683, 3.306, 8.835], [4.172, 9.455, 9.451], [5.164, 8.572, 11.734], [8.033, 4.537, 13.612], [6.013, 6.183, 11.262], [2.846, 3.809, 10.119], [3.524, 6.716, 10.649], [0.199, 6.823, 6.406], [8.494, 9.266, 6.978], [4.538, 7.1, 5.928], [6.724, 8.22, 5.407], [2.47, 5.763, 14.668], [10.32, 5.283, 14.614], [7.877, 6.436, 7.041], [0.592, 8.653, 8.972], [1.826, 3.032, 11.087], [10.077, 9.801, 9.456], [9.02, 0.391, 10.009], [1.913, 6.327, 10.63], [5.773, 7.262, 12.445], [7.638, 0.006, 9.216], [8.385, 3.405, 12.497], [5.624, 0.565, 11.394], [3.407, 5.007, 6.908], [8.854, 4.558, 8.836], [1.271, 5.571, 12.042], [5.357, 8.448, 6.345], [4.984, 1.74, 13.63], [4.016, 9.436, 6.687], [8.785, 3.482, 15.905], [8.147, 7.855, 6.196], [7.968, 3.675, 6.577], [6.979, 1.038, 6.869], [7.304, 10.127, 7.69], [4.797, 2.556, 15.031], [4.793, 5.668, 10.332], [7.135, 7.757, 13.215], [4.506, 4.257, 7.823], [0.11, 7.644, 7.808], [5.345, 5.358, 8.737], [4.891, 6.854, 13.756], [3.329, 9.028, 8.136], [9.567, 7.525, 5.428], [6.842, 2.643, 7.205], [7.9, 3.756, 11.01], [9.002, 2.698, 18.479], [3.28, 7.384, 16.571], [9.468, 2.447, 16.912], [1.928, 5.079, 9.583], [6.874, 10.261, 13.674], [4.139, 4.328, 10.992], [1.094, 3.773, 12.382], [3.212, 10.28, 11.951], [5.888, 2.02, 16.092], [10.396, 3.637, 24.591], [1.789, 0.811, 17.025], [10.134, 5.371, 20.932], [10.394, 10.328, 23.066], [5.145, 9.209, 22.779], [0.625, 7.623, 15.758], [5.384, 6.595, 20.46], [5.144, 6.487, 22.579], [5.145, 3.958, 22.769], [6.892, 3.638, 24.589], [3.526, 5.683, 20.619], [8.644, 9.213, 22.773], [1.759, 2.182, 20.331], [6.894, 5.076, 23.06], [10.397, 6.444, 24.531], [10.392, 1.194, 24.543], [7.08, 5.348, 20.947], [1.644, 9.208, 22.774], [3.661, 2.805, 20.845], [9.923, 7.917, 13.24], [1.644, 7.735, 24.163], [5.468, 5.601, 18.691], [3.695, 4.153, 18.839], [8.645, 3.963, 22.777], [6.383, 10.36, 17.598], [10.432, 7.856, 20.256], [7.05, 0.139, 20.929], [4.751, 1.283, 17.577], [5.152, 1.237, 22.582], [8.644, 6.49, 22.577], [3.391, 8.884, 24.593], [3.398, 2.174, 15.847], [10.271, 10.286, 21.008], [8.907, 0.952, 16.543], [7.032, 6.317, 17.527], [1.644, 2.489, 24.168], [8.619, 7.025, 20.427], [5.144, 7.737, 24.166], [8.855, 0.145, 11.552], [5.328, 2.924, 18.795], [10.397, 5.074, 23.06], [3.395, 6.441, 24.535], [1.649, 6.485, 22.577], [10.393, 8.885, 24.59], [3.394, 10.322, 23.065], [6.299, 8.619, 14.89], [6.894, 6.444, 24.534], [6.895, 8.886, 24.592], [8.646, 1.242, 22.582], [5.484, 2.007, 20.622], [1.646, 3.956, 22.773], [10.214, 2.635, 20.758], [3.396, 3.635, 24.59], [3.395, 5.074, 23.06], [8.644, 7.74, 24.162], [5.146, 2.49, 24.164], [3.397, 1.193, 24.534], [8.777, 4.016, 20.088], [1.64, 1.236, 22.585], [2.529, 10.481, 20.626], [1.03, 6.122, 18.188], [6.895, 10.328, 23.067], [8.923, 1.087, 20.259], [8.482, 10.216, 18.76], [3.444, 10.348, 17.301], [8.645, 2.49, 24.168], [5.024, 0.426, 19.556], [2.253, 7.966, 19.408], [6.899, 1.195, 24.542], [4.858, 4.19, 14.839], [1.751, 4.157, 19.69], [1.438, 6.171, 20.186], [8.116, 5.938, 15.93], [2.173, 8.164, 13.503], [2.864, 2.196, 18.401], [0.579, 2.521, 16.622], [3.39, 4.736, 16.968], [0.958, 9.423, 17.757], [4.489, 9.499, 14.705], [4.111, 5.881, 15.395], [1.684, 7.639, 17.349], [1.159, 9.57, 19.788], [0.679, 6.92, 14.006], [6.372, 9.422, 19.512], [8.54, 5.602, 18.862], [1.752, 0.111, 15.007], [1.798, 3.364, 13.708], [5.726, 7.076, 16.178], [6.937, 8.045, 20.985], [7.888, 9.083, 16.062], [0.739, 0.917, 18.99], [4.909, 8.316, 19.55], [7.472, 7.88, 18.642], [1.953, 3.699, 15.57], [7.44, 2.615, 20.593], [8.48, 9.256, 12.764], [2.907, 9.808, 13.811]]}, "structure_after_r2SCAN": {"cell_angstrom": [10.5, 10.5, 30.0], "elements": "O O O O O O Si Si O Si Si O Si Si O O O Si O O O O O Si O Si O O O O O O Si O O Si Si Si O Si O O O O Si O O O Si O O Si Si Si O Si O O O Si O Si O O O Si O O O Si O O O Hf O Hf O O Hf O O O O O Hf Hf O O O O O O Hf O Hf O O O O Hf O O O O O O Hf Hf Hf Hf O O Hf O O O Hf Hf O O O Hf O O O Hf Hf Hf O Hf O O O Hf Hf O O Hf O O O O O Hf O O O O O O O Nb Nb Nb Nb Nb O O O O O O O O O Mg O Mg Nb", "tags": "0100101101011100000011111000011001011101100101010000111000100011111111112112211222121222121121121111222111121211222221222121222221211211121121111111111111111111111111111", "positions_angstrom": [[6.141, 8.973, 7.702], [10.003, 3.335, 12.292], [9.391, 1.949, 9.462], [10.166, 5.298, 6.656], [1.072, 7.674, 10.218], [6.963, 2.756, 8.815], [8.33, 3.209, 9.55], [8.236, 10.392, 16.994], [1.742, 6.793, 5.884], [4.654, 9.891, 10.962], [8.683, 5.002, 7.262], [7.492, 2.186, 12.925], [8.946, 4.972, 14.889], [6.33, 1.061, 12.822], [5.403, 3.307, 6.857], [3.148, 7.397, 8.061], [1.824, 9.548, 8.385], [3.17, 6.574, 6.656], [3.683, 3.306, 8.835], [4.172, 9.455, 9.451], [5.358, 8.585, 11.587], [8.141, 4.634, 13.531], [6.053, 6.126, 11.229], [2.804, 3.859, 10.034], [3.56, 6.761, 10.65], [0.199, 6.823, 6.406], [8.494, 9.266, 6.978], [4.538, 7.1, 5.928], [6.724, 8.22, 5.407], [2.563, 5.726, 14.717], [10.545, 5.163, 14.556], [7.877, 6.436, 7.041], [0.592, 8.653, 8.972], [1.682, 3.044, 10.822], [10.077, 9.801, 9.456], [9.027, 0.402, 9.99], [1.955, 6.368, 10.571], [5.953, 7.296, 12.33], [7.638, 0.006, 9.216], [8.387, 3.438, 12.456], [5.725, 0.589, 11.343], [3.407, 5.007, 6.908], [8.854, 4.558, 8.836], [1.282, 5.563, 11.93], [5.357, 8.448, 6.345], [4.989, 1.714, 13.545], [4.016, 9.436, 6.687], [8.767, 3.749, 15.949], [8.147, 7.855, 6.196], [7.968, 3.675, 6.577], [6.979, 1.038, 6.869], [7.304, 10.127, 7.69], [4.743, 2.682, 14.842], [4.79, 5.668, 10.327], [7.33, 7.788, 13.062], [4.506, 4.257, 7.823], [0.11, 7.644, 7.808], [5.345, 5.358, 8.737], [5.101, 7.006, 13.691], [3.329, 9.028, 8.136], [9.567, 7.525, 5.428], [6.842, 2.643, 7.205], [7.855, 3.751, 10.985], [9.305, 2.838, 18.359], [3.424, 7.71, 16.189], [9.576, 2.617, 16.753], [1.971, 5.171, 9.475], [6.983, 10.288, 13.619], [4.054, 4.362, 10.981], [1.064, 3.768, 12.168], [3.343, 10.253, 11.9], [5.842, 2.207, 15.932], [10.962, 4.05, 24.415], [2.084, 1.134, 16.703], [10.65, 5.735, 20.742], [10.96, 10.74, 22.889], [5.711, 9.622, 22.602], [0.688, 7.683, 15.622], [5.927, 6.954, 20.297], [5.71, 6.9, 22.403], [5.711, 4.371, 22.593], [7.459, 4.051, 24.412], [4.071, 6.046, 20.501], [9.21, 9.626, 22.596], [2.264, 2.502, 20.112], [7.46, 5.489, 22.883], [10.963, 6.856, 24.354], [10.958, 1.607, 24.366], [7.675, 5.751, 20.788], [2.21, 9.621, 22.598], [4.203, 3.144, 20.681], [10.071, 7.885, 13.123], [2.21, 8.148, 23.986], [6.001, 5.802, 18.659], [4.271, 4.458, 18.82], [9.211, 4.376, 22.6], [6.66, 10.525, 17.493], [10.92, 8.213, 20.056], [7.572, 0.548, 20.762], [5.062, 1.477, 17.584], [5.718, 1.65, 22.405], [9.21, 6.903, 22.4], [3.958, 9.296, 24.416], [3.277, 2.466, 15.567], [10.785, 10.655, 20.808], [8.989, 1.152, 16.33], [7.434, 6.534, 17.366], [2.21, 2.902, 23.991], [9.122, 7.36, 20.226], [5.71, 8.15, 23.989], [8.893, 0.215, 11.544], [5.859, 3.16, 18.635], [10.963, 5.487, 22.883], [3.961, 6.854, 24.358], [2.215, 6.898, 22.4], [10.959, 9.298, 24.413], [3.96, 10.735, 22.888], [6.46, 8.618, 14.764], [7.46, 6.857, 24.357], [7.461, 9.299, 24.415], [9.212, 1.655, 22.405], [6.057, 2.362, 20.471], [2.212, 4.368, 22.596], [10.733, 2.973, 20.509], [3.962, 4.048, 24.413], [3.962, 5.486, 22.883], [9.21, 8.153, 23.985], [5.712, 2.903, 23.987], [3.963, 1.606, 24.358], [9.3, 4.354, 19.922], [2.207, 1.648, 22.408], [2.967, 10.853, 20.344], [1.442, 6.37, 18.036], [7.461, 10.741, 22.89], [9.431, 1.407, 20.026], [8.822, 10.404, 18.575], [3.679, 10.651, 17.211], [9.211, 2.902, 23.992], [5.475, 0.722, 19.533], [2.694, 8.298, 19.111], [7.465, 1.608, 24.365], [4.95, 4.288, 14.553], [2.293, 4.513, 19.575], [1.957, 6.521, 19.984], [8.396, 6.265, 15.641], [2.328, 8.079, 13.393], [3.333, 2.556, 18.266], [0.644, 2.703, 16.356], [4.072, 5.118, 16.972], [1.218, 9.702, 17.514], [4.666, 9.527, 14.597], [4.312, 5.942, 15.294], [1.904, 7.907, 17.096], [1.622, 9.908, 19.509], [0.84, 6.927, 13.909], [6.816, 9.745, 19.454], [9.03, 5.873, 18.625], [1.945, 0.12, 14.873], [1.908, 3.294, 13.379], [5.927, 7.118, 16.13], [7.499, 8.467, 20.872], [8.078, 9.156, 15.96], [1.155, 1.251, 18.737], [5.32, 8.665, 19.534], [7.756, 8.05, 18.567], [1.667, 3.933, 15.103], [7.975, 3.006, 20.515], [8.652, 9.28, 12.714], [3.077, 9.747, 13.717]]}, "run_times": ["melt and quench of 2 cells with the learned potential PET-MAD, 64 runs (169 atoms): 3,470 to 7,090 s each on 4 vCPUs (AMD EPYC, Intel Xeon).", "r²SCAN relaxation, 128 runs (169 atoms): 114 to 1,054 s each on 16 vCPUs (AMD EPYC, Intel Xeon).", "HSE06 single point, 4 runs (169 atoms): 475 to 845 s each on 16 vCPUs (AMD EPYC, Intel Xeon)."]}